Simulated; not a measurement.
{"title": "SF₆ breaking its S–F bond, on bare Pd(111)", "sort": "an etchant's dissociation", "process": "chemical etching, by neutral molecules or atoms in a vacuum, with no ions, light or solvent", "equation": "the surface + SF₆(g) → F (on 1 Pd) + F (on 3 Pd) + SF₄ (on 1 Pd), where S65–F69 is stretched by over a fifth, where the SF₄ is held only through its F, with no bond from its S to the surface", "notation": "A star marks an atom that is bound to the rest of the solid, a dot a dangling bond, and (g) one molecule or atom in the gas.", "surface": "bare Pd(111).", "molecules": ["SF₆, sulfur hexafluoride"], "series": [{"series": "A molecule breaks one of its bonds on a bare surface (the surface: bare Pd(111))", "what_changes": "the etchant", "here": "SF₆"}, {"series": "A molecule breaks one of its bonds on a bare surface (the etchant: SF₆)", "what_changes": "the surface and its site", "here": "bare Pd(111)"}], "method": {"slab": "The slab was cut from the bulk crystal, with 4 atomic layers. The lowest 2 are held at the bulk's places. For this record DFT relaxed all but the 32 held atoms of the slab's 64 (Pd₆₄), in a periodic cell of 11.00 by 11.00 Å at 120° (1.05 nm²) that is 25 Å high.", "dft": "Plane-wave PAW DFT, with a cutoff of 570 eV (around which the plane waves fade out), a 3×3 mesh of k-points shifted from Γ by 0.5 and 0.5 of a step, Gaussian smearing of 0.2 eV and a dipole correction. Each gas is one molecule in a box, at the same cutoff. Structures were converged on r²SCAN+rVV10's own forces, to 0.03 eV/Å unless a doubt says otherwise, by our optimiser, in which a learned potential only chooses the next point. Each energy is then a single point with a search for lower electronic states, magnetic ones included. That search keeps the metal's magnetic order.", "search": "Paths were searched with the potential PET-MAD (PET-MAD-S 1.6, learned from r²SCAN without spin), with D3(BJ) added. From 2 choices of reacting atoms it relaxed 107 poses with the bonds half made, tried to climb from 15 of them to saddles, and drove the bonds from 10 other starts, and found 8 paths, repeats included. The choices were of these sorts: with only F drawn to Pd; with F drawn to Pd and S to Pd. 6 of the lowest paths were then tried in DFT. The record gives one that runs downhill from the gas if there is one, and otherwise the lowest, preferring those without side reactions. Each saddle has a negative curvature in DFT, and was followed down on both sides. A lower path, or another reaction altogether, may exist. Any barrier between the gas and the path's start wasn't searched for in DFT. Beside those counts, a second search from 26 new starts, with another learned potential, offered DFT two further paths. The path that is given came from it. The lowest product was sought from poses of the whole gas, and then by 613 relaxations in another learned potential, with the fragments set down at random sites or as in like cases' products. DFT relaxed 9 of the forms that those searches gave. The times that are listed leave out those searches' runs on the potentials.", "zero_point_terms": "They are harmonic, from the vibrations of 8 atoms at and around the reacting bonds, with all the others held."}, "known_errors": ["This sort of step hasn't been checked against measurements. Where 17 saddles from the same search were set against experiments, mostly for small molecules on silicon and metals, r²SCAN+rVV10's energy from the gas was off by 0.38 eV on average (70% of their mean size), and too low in 16. In a related check of 14 measured bonds of H, O, Cl and I atoms to metals, r²SCAN+rVV10 overbound by a mean 12% (28% in the four with a halogen), where RPBE erred by 5%.", "In a random 44 steps with a whole barrier, a harder search from another seed moved that by a mean 0.04 eV (3%), and lowered no highest saddle by over 0.05 eV, but in two it found only a barrier 0.3 or 0.5 eV (5 or 48%) higher. Of eight with a partial or stray path, it lowered one by 1.05 eV (75% of those barriers' mean). Of 11 with no barrier, it gave a saddle in one. ", "Energies are electronic ones, extrapolated to no smearing, with no zero-point, thermal or entropy terms and no spin–orbit coupling. They hold for this slab and coverage, and the slab's size wasn't varied for this case."], "doubts": ["Some of these results are doubtful; see the notes after them."], "reacting_bonds": {"mechanism_searched": "One S–F bond parts. The halves were drawn towards open atoms of the surface, but are free to end anywhere, or to part further.", "site_and_mechanism": "with only F drawn to Pd", "bonds_to_break": ["F66–S65"], "pairs_that_the_search_drew_together": ["Pd49–F66"]}, "outcome": "One saddle was found on the path. The lowest product found with no other bond of the gas parted is F (on 3 Pd) + SF₅ (on 1 Pd).", "values": [{"quantity": "barrier", "definition": "The energy of the saddle less that of the path's start.", "eV": {"r²SCAN+rVV10": 0.76, "rev-vdW-DF2": 0.55, "RPBE": 0.8}, "agreement": "The slab's 2 methods with dispersion span 0.21 eV, or 28% of r²SCAN+rVV10's value.", "zero_point_term_to_add_eV": {"r²SCAN+rVV10": -0.16}}, {"quantity": "saddle's energy from the gas", "definition": "The energy of the saddle less that of the reactants apart. It's negative where the saddle lies below the gas's level.", "eV": {"r²SCAN+rVV10": 0.43, "rev-vdW-DF2": 0.37, "RPBE": 1.04}, "zero_point_term_to_add_eV": {"r²SCAN+rVV10": -0.16}}, {"quantity": "reverse barrier", "definition": "The energy of the saddle less that of the path's end.", "eV": {"r²SCAN+rVV10": 1.3, "rev-vdW-DF2": 1.1, "RPBE": 0.88}, "agreement": "The slab's 2 methods with dispersion span 0.20 eV, or 15% of r²SCAN+rVV10's value.", "zero_point_term_to_add_eV": {"r²SCAN+rVV10": 0.0}}, {"quantity": "largest rise", "definition": "Each method's own largest rise from one state to a later one, between the reactants and the products, among the states that it calculated. In r²SCAN+rVV10 it's from the path's start to the saddle.", "eV": {"r²SCAN+rVV10": 0.76, "rev-vdW-DF2": 0.55, "RPBE": 1.04}, "agreement": "The slab's 2 methods with dispersion span 0.21 eV, or 28% of r²SCAN+rVV10's value.", "zero_point_term_to_add_eV": {"r²SCAN+rVV10": -0.16}}, {"quantity": "adsorption energy", "definition": "The energy of the path's start less that of the reactants apart. It's negative where the gas binds, before it reacts. Only places near the reacting sites were searched.", "eV": {"r²SCAN+rVV10": -0.33, "rev-vdW-DF2": -0.19, "RPBE": 0.23}, "zero_point_term_to_add_eV": {"r²SCAN+rVV10": 0.0}}, {"quantity": "reaction energy", "definition": "The energy of the path's end less that of the reactants apart. It's negative where the step releases energy. The product is the minimum in which this path ends, and may not be the lowest.", "eV": {"r²SCAN+rVV10": -0.86, "rev-vdW-DF2": -0.73, "RPBE": 0.15}, "zero_point_term_to_add_eV": {"r²SCAN+rVV10": -0.17}}, {"quantity": "reaction energy to the lowest product found", "definition": "The energy of the same bond's splitting, to the lowest product of a separate search over sites and conformers, which a learned potential proposed and DFT relaxed. No path to that product was calculated. This case's series take this value. In it S65 is bonded to F71, F68, F67, F70, F69 and Pd62; F66 is bonded to Pd53, Pd52 and Pd49. r²SCAN+rVV10 chose that product, and in rev-vdW-DF2 and RPBE the record's other one is lower.", "eV": {"r²SCAN+rVV10": -0.96, "rev-vdW-DF2": -0.65, "RPBE": 0.4}}], "rate_constants": {"about": "log₁₀ of rates in s⁻¹ over one saddle at one site, by harmonic transition-state theory. Each takes its method's energies, and r²SCAN+rVV10's quantum vibrations of the atoms that the zero-point terms cover, with those under 50 cm⁻¹ raised to that. The spread is that of the methods with dispersion. It isn't the whole error, since tunnelling, other paths, anharmonic motion and the other atoms' entropy are left out. None is given where a barrier is too low for the theory, or from a molecule that the method binds by under 3kT. They haven't been checked against measurements, and aren't rates of growth or etching.", "tables": [{"of": "From the gas over the saddle. It's for a free site and an ideal gas at 1 Torr, and holds while adsorbed molecules mostly desorb again. None is given where they would mostly fill the site.", "rates": [{"celsius": 25, "log10_per_second": {"r²SCAN+rVV10": -2.3, "rev-vdW-DF2": -1.1, "RPBE": -12.5}, "spread_in_decades": 1.2}, {"celsius": 250, "log10_per_second": {"r²SCAN+rVV10": 0.7, "rev-vdW-DF2": 1.3, "RPBE": -5.1}, "spread_in_decades": 0.6}, {"celsius": 600, "log10_per_second": {"r²SCAN+rVV10": 2.6, "rev-vdW-DF2": 3.0, "RPBE": -0.9}, "spread_in_decades": 0.4}]}, {"of": "From the path's start over the saddle. The molecule can desorb instead, so this doesn't rank gases by how readily they react.", "rates": [{"celsius": 25, "log10_per_second": {"r²SCAN+rVV10": 3.0, "rev-vdW-DF2": 6.6, "RPBE": null}, "spread_in_decades": 3.6}, {"celsius": 250, "log10_per_second": {"r²SCAN+rVV10": 7.9, "rev-vdW-DF2": 9.9, "RPBE": null}, "spread_in_decades": 2.0}, {"celsius": 600, "log10_per_second": {"r²SCAN+rVV10": 10.6, "rev-vdW-DF2": null, "RPBE": null}}]}, {"of": "Backwards from the path's end over the saddle.", "rates": [{"celsius": 25, "log10_per_second": {"r²SCAN+rVV10": -9.8, "rev-vdW-DF2": -6.3, "RPBE": -2.8}, "spread_in_decades": 3.5}, {"celsius": 250, "log10_per_second": {"r²SCAN+rVV10": -0.3, "rev-vdW-DF2": 1.6, "RPBE": 3.7}, "spread_in_decades": 1.9}, {"celsius": 600, "log10_per_second": {"r²SCAN+rVV10": 4.7, "rev-vdW-DF2": 5.9, "RPBE": 7.1}, "spread_in_decades": 1.2}]}]}, "notes": ["In rev-vdW-DF2 the atoms' moments differ much from r²SCAN+rVV10's in the surface before the step, the path's start, the saddle and the path's end.", "In RPBE the atoms' moments differ much from r²SCAN+rVV10's in the surface before the step, the path's start, the saddle and the path's end."], "states": {"about": "All of these are r²SCAN+rVV10's, unless a key names another method. An atom's number is its place in the cell, and a bonded neighbour is any atom within about 1.3 times the sum of the covalent radii, which at a saddle can be a mere contact. Energies count from the surface before the step, with any arriving gas far away. An imaginary wavenumber is from DFT's curvature along a direction that the optimiser's model gave, so its size is a lower limit. Atoms' moments are Hirshfeld's. Where a molecule has no bound empty level, its LUMO is a state of its box. A d band's centre is taken from 10 eV below the Fermi level to 5 eV above. The dipole is the whole cell's, and is positive where its positive end is on top.", "in_order": [{"state": "the surface before the step", "is": "a minimum", "bonded_neighbours_Å": {"Pd49": "9 Pd at 2.75 to 2.76"}, "bader_charges_e": {"Pd49": -0.04}, "moments_muB": {"cell": 25.02, "Pd49": 0.33}, "work_function_eV": 5.27, "d_band_centres_from_the_fermi_level_eV": {"Pd49": -1.94}, "cell's_moment_by_method_muB": {"r²SCAN+rVV10": 25.0, "rev-vdW-DF2": 0.0, "RPBE": 0.0}, "dipole_e_Å": 0.0}, {"state": "the arriving gas", "is": "a molecule of SF₆", "lengths_Å": {"F66–S65": 1.57}, "bonded_neighbours_Å": {"S65": "F67 1.57, F71 1.57, F69 1.57, F70 1.57, F66 1.57, F68 1.57", "F66": "S65 1.57"}, "bader_charges_e": {"S65": 4.15, "F66": -0.69}, "homo_lumo_gap_eV": {"r²SCAN+rVV10": 8.23}}, {"state": "the path's start", "is": "a minimum", "energy_eV": -0.33, "lengths_Å": {"F66–S65": 1.58, "Pd49–F66": 2.92}, "bonded_neighbours_Å": {"Pd49": "9 Pd at 2.75 to 2.76", "S65": "F71 1.57, F68 1.57, F70 1.57, F69 1.58, F67 1.58, F66 1.58", "F66": "S65 1.58"}, "bader_charges_e": {"Pd49": -0.01, "S65": 4.13, "F66": -0.7, "sum over the atoms from the gas": -0.05}, "moments_muB": {"cell": 25.02, "Pd49": 0.33, "S65": 0.0, "F66": 0.0}, "work_function_eV": 5.09, "dipole_e_Å": 0.1}, {"state": "the saddle", "is": "a saddle", "energy_eV": 0.43, "lengths_Å": {"F66–S65": 1.94, "Pd49–F66": 2.15}, "imaginary_wavenumber_per_cm": 278, "bonded_neighbours_Å": {"Pd49": "F66 2.15, 9 Pd at 2.72 to 2.80", "S65": "F71 1.57, F70 1.60, F68 1.61, F69 1.73, F67 1.73, F66 1.94", "F66": "S65 1.94, Pd49 2.15"}, "bader_charges_e": {"Pd49": 0.16, "S65": 3.1, "F66": -0.57, "sum over the atoms from the gas": -0.65}, "moments_muB": {"cell": 25.27, "Pd49": 0.41, "S65": -0.19, "F66": -0.08}, "work_function_eV": 5.77, "dipole_e_Å": -0.29}, {"state": "the path's end", "is": "a minimum", "energy_eV": -0.86, "lengths_Å": {"F66–S65": 2.14, "Pd49–F66": 2.07}, "bonded_neighbours_Å": {"Pd49": "F66 2.07, 9 Pd at 2.72 to 2.80", "S65": "F70 1.55, F71 1.58, F68 1.60, F69 2.01", "F66": "Pd49 2.07"}, "bader_charges_e": {"Pd49": 0.23, "S65": 2.64, "F66": -0.64, "sum over the atoms from the gas": -1.33}, "moments_muB": {"cell": 26.9, "Pd49": 0.49, "S65": 0.0, "F66": 0.05}, "work_function_eV": 5.87, "dipole_e_Å": -0.35, "other_bonds_since_the_reactants": "Pd57–F67, Pd60–F67, Pd61–F67 and Pd64–F69 formed, and S65–F67 parted"}]}, "structures": {"about": "Positions in Å of the reacting groups and the atoms that hold them, with the vacuum along +z. The minima and saddles are r²SCAN+rVV10's. The slab is periodic in its plane, so two bonded atoms may be printed a cell apart.", "the path's start": "Pd49 0.01 6.35 12.72; Pd57 -5.50 6.35 12.73; Pd60 -4.12 3.97 12.73; Pd61 -2.75 6.35 12.72; Pd64 -1.37 3.97 12.72; S65 -1.11 5.69 16.62; F66 -0.05 6.33 15.64; F67 -2.28 6.28 15.75; F68 -1.10 7.01 17.49; F69 -1.12 4.37 15.75; F70 0.06 5.11 17.49; F71 -2.16 5.05 17.60", "the saddle": "Pd49 0.04 6.38 12.74; Pd57 -5.50 6.36 12.72; Pd60 -4.14 3.96 12.71; Pd61 -2.76 6.36 12.73; Pd64 -1.37 3.95 12.73; S65 -1.67 5.38 16.13; F66 -0.44 6.12 14.83; F67 -2.98 5.97 15.17; F68 -1.66 6.75 16.96; F69 -1.70 3.92 15.19; F70 -0.44 4.79 16.98; F71 -2.71 4.73 17.11", "the path's end": "Pd49 0.03 6.37 12.76; Pd57 -5.55 6.39 12.73; Pd60 -4.14 3.91 12.73; Pd61 -2.71 6.40 12.70; Pd64 -1.36 3.94 12.74; S65 -1.68 5.52 15.79; F66 -0.04 6.51 14.83; F67 -4.13 5.58 14.25; F68 -1.90 6.86 16.62; F69 -1.32 3.76 14.86; F70 -0.53 5.05 16.71; F71 -2.78 4.75 16.62"}, "notes_on_the_results": {"doubts": ["r²SCAN+rVV10 makes this slab magnetic, which is probably an artefact of the functional, and an adsorbate that quenches its moments pays for that.", "By the path's end, S65–F67 parted too. The search didn't ask for that, and the energies include it."]}, "run_times": ["search for the step's paths with the learned potential PET-MAD and D3(BJ) (71 atoms): 1,697 s on 16 vCPUs (AMD EPYC).", "starts for a second search with the learned potential PET-MAD and D3(BJ) (71 atoms): 220 s on 8 vCPUs (Intel Xeon).", "searches for saddles and their ends with a learned potential, and not DFT (71 atoms): 95 s on one shared H100.", "single points on a second search's paths with the learned potential PET-MAD and D3(BJ) (71 atoms): 31 s on 4 vCPUs (AMD EPYC).", "r²SCAN+rVV10 relaxation, with the learned potential PET-MAD choosing the steps (64 atoms): 605 s on 16 vCPUs (AMD EPYC).", "r²SCAN+rVV10 single point, with a search for lower electronic states (64 atoms): 619 s on 16 vCPUs (Intel Xeon).", "r²SCAN+rVV10 relaxation of a molecule in the DFT code, with the learned potential PET-MAD choosing the steps (7 atoms): 19 s on 8 vCPUs (AMD EPYC).", "r²SCAN+rVV10 single point of a molecule in the DFT code, with a search for lower electronic states (7 atoms): 17 s on 8 vCPUs (AMD EPYC).", "r²SCAN+rVV10 search for saddles and their ends in the DFT code, with the learned potential PET-MAD choosing the steps (71 atoms): 7,579 s on 32 vCPUs (Intel Xeon).", "r²SCAN+rVV10 single point, with a search for lower electronic states, 15 runs (71 atoms): 214 to 757 s each on 32 vCPUs (AMD EPYC, AMD EPYC 9755, Intel Xeon, Intel Xeon 6975P-C, Intel Xeon Platinum 8259CL).", "r²SCAN+rVV10 relaxation, with the learned potential PET-MAD choosing the steps, 12 runs (71 atoms): 391 to 2,364 s each on 32 vCPUs (AMD EPYC, AMD EPYC 9755, Intel Xeon, Intel Xeon 6975P-C, Intel Xeon Platinum 8259CL).", "rev-vdW-DF2 single point, with a search for lower electronic states (71 atoms): 279 s on 32 vCPUs (AMD EPYC 9755).", "RPBE single point, with a search for lower electronic states (71 atoms): 406 s on 32 vCPUs (AMD EPYC 9755).", "rev-vdW-DF2 single point of a molecule in the DFT code, with a search for lower electronic states (7 atoms): 13 s on 8 vCPUs (AMD EPYC).", "RPBE single point of a molecule in the DFT code, with a search for lower electronic states (7 atoms): 8 s on 8 vCPUs (AMD EPYC).", "rev-vdW-DF2 single point, with a search for lower electronic states (64 atoms): 246 s on 16 vCPUs (AMD EPYC).", "RPBE single point, with a search for lower electronic states (64 atoms): 292 s on 16 vCPUs (AMD EPYC).", "rev-vdW-DF2 single points on 3 structures in the DFT code, with a search for lower electronic states (71 atoms): 915 s on 32 vCPUs (Intel Xeon).", "RPBE single points on 3 structures in the DFT code, with a search for lower electronic states (71 atoms): 656 s on 32 vCPUs (Intel Xeon).", "r²SCAN+rVV10 force constants by finite differences in the DFT code, 3 runs (71 atoms): 2,275 to 5,423 s each on 32 vCPUs (AMD EPYC, Intel Xeon).", "r²SCAN+rVV10 force constants by finite differences in the DFT code (7 atoms): 94 s on 8 vCPUs (AMD EPYC).", "r²SCAN+rVV10 force constants by finite differences in the DFT code (64 atoms): 1,200 s on 16 vCPUs (Intel Xeon)."]}